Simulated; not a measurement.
{"formula": "K2MnI4", "space_group": "P2_1/m", "property": "electric field gradients and quadrupole couplings", "method": {"name": "r²SCAN+U+rVV10 (U = 1.7 eV on Mn)", "program": "dft", "known_error": "In our tests on 74 crystals, none a known magnet or with a U, 83 quadrupole couplings lay typically 10% from the measured ones, but small ones can be far off, and in four salts with nearly degenerate d orbitals Fe's Mössbauer splittings were mostly 1.6 to 3 times too large."}, "notes": ["The gradients are for atoms at rest. Vzz is the tensor's principal value of largest size. A coupling is the size of eQVzz/h, for the isotope's tabulated quadrupole moment Q (Stone, IAEA, INDC(NDS)-0833, 2021). A site's number counts its element's sites in the structure's order.", "Spin–orbit coupling is left out, which can move the gradients at and beside I. In our tests it moved some heavy elements' by next to nothing, and Bi's in Bi₂Se₃ by over half.", "The gradients are those of the magnetic state, whose order, uneven filling of the orbitals or slight distortion can give a site a gradient or an asymmetry that the structure's symmetry forbids. Where it makes a site's atoms differ, the largest is given. An NQR line leaves out the hyperfine field of that order, which would split it.", "The remaining notes are on the crystal's structure and ground state.", "In our tests on five chlorides and bromides, the gap in r²SCAN with a U was up to 1.5 eV too narrow.", "With spin–orbit coupling a gap in r²SCAN+U+rVV10 is usually too narrow, so it needn't be nearer the real one than the gap without.", "r²SCAN+U+rVV10 can choose the wrong magnetic order, or give one to a crystal that really has none."], "caution": "Some of these results are doubtful; see the notes after them.", "values": {"sites": {"K1": {"Vzz_1e21_V_per_m2": 0.74, "asymmetry": 0.88, "isotope": "39K", "quadrupole_coupling_size_MHz": 1.08, "highest_NQR_line_MHz": 0.605}, "K2": {"Vzz_1e21_V_per_m2": -0.54, "asymmetry": 0.66, "isotope": "39K", "quadrupole_coupling_size_MHz": 0.783, "highest_NQR_line_MHz": 0.419}, "Mn": {"Vzz_1e21_V_per_m2": 1.04, "asymmetry": 0.06, "isotope": "55Mn", "quadrupole_coupling_size_MHz": 8.28, "highest_NQR_line_MHz": 2.48}, "I1": {"Vzz_1e21_V_per_m2": 23.5, "asymmetry": 0.06, "Vzz_axis": "towards a neighbouring Mn", "isotope": "127I", "quadrupole_coupling_size_MHz": 391, "highest_NQR_line_MHz": 117}, "I2": {"Vzz_1e21_V_per_m2": 23.5, "asymmetry": 0.03, "Vzz_axis": "towards a neighbouring Mn", "isotope": "127I", "quadrupole_coupling_size_MHz": 391, "highest_NQR_line_MHz": 117}, "I3": {"Vzz_1e21_V_per_m2": 15.9, "asymmetry": 0.02, "Vzz_axis": "towards a neighbouring Mn", "isotope": "127I", "quadrupole_coupling_size_MHz": 264, "highest_NQR_line_MHz": 79.3}}}, "structure": {"cell": {"a": 7.898, "b": 8.085, "c": 9.44, "beta": 107.64}, "sites": [["K", "2e", 0.2255, 0.25, 0.0569], ["K", "2e", 0.2449, 0.25, 0.561], ["Mn", "2e", 0.7701, 0.25, 0.1947], ["I", "2e", 0.579, 0.25, 0.388], ["I", "2e", 0.5803, 0.25, 0.9036], ["I", "4f", 0.0045, 0.5059, 0.2552]], "relaxed_in": "r²SCAN+U+rVV10 (U = 1.7 eV on Mn)", "starting_structure": "a calculated one from the Materials Project"}, "ground_state": {"method": "r²SCAN+U+rVV10", "program": "dft", "energy_above_hull_meV_per_atom": 17, "magnetic_order": "antiferromagnetic"}, "notes_on_the_results": {"notes": ["By Löwdin's projections, I1's p orbital along the axis of Vzz holds 1.78 electrons, and the two across it 1.93 each on average; I2's p orbital along the axis of Vzz holds 1.78 electrons, and the two across it 1.93 each on average; I3's p orbital along the axis of Vzz holds 1.80 electrons, and the two across it 1.92 each on average. These counts move charge from anions to cations, so they compare only between sites with like neighbours, and to about 0.03 electron. In our tests an imbalance of under 0.2 electron followed the gradient poorly.", "Where the asymmetry is near 1, Vzz's sign and axis say little.", "The remaining notes are on the crystal's structure and ground state.", "The ground state's band edges weren't searched for again with spin–orbit coupling, so its gap with that may be too wide."]}, "run_times": {"this_property": ["r²SCAN+U+rVV10 single point with electric field gradients (28 atoms, 36 k-points, spin-polarised): 2.6 min on 16 vCPUs (Intel Xeon).", "r²SCAN+U+rVV10 single point (28 atoms, 36 k-points, spin-polarised): 3.0 min on 16 vCPUs (Intel Xeon).", "Together these used 90 vCPU-minutes."]}}